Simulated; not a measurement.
{"formula": "Sn3N4", "space_group": "Fd-3m", "property": "the elastic constants, and the bulk, shear and Young's moduli", "method": {"name": "small strains, starting from the crystal as relaxed in rev-vdW-DF2", "program": "VASP 6.6.1", "run_in": "rev-vdW-DF2", "as_run": ["VASP strained the relaxed crystal, in rev-vdW-DF2."], "in_general": "The cell is strained slightly along each independent direction, its atoms are relaxed, and the elastic constants are read from the stresses, in the ground state's own method and magnetic order. The moduli are Hill's means for a dense polycrystal at 0 K. They say how a perfect crystal gives at first, and nothing of when it yields or breaks. Our DFT code, VASP or ABINIT gives the forces and stresses, and our own scripts fit the constants to them. Outside our DFT code they also relax the atoms, and they correct VASP's stress for its cutoff."}, "notes": ["VASP strained the relaxed crystal, in rev-vdW-DF2."], "structure": {"origin_choice": 2, "cell": {"a": 9.098}, "sites": [["Sn", "8a", 0.125, 0.125, 0.125], ["Sn", "16d", 0.5, 0.5, 0.5], ["N", "32e", 0.2591, 0.2591, 0.2591]], "relaxed_in": "rev-vdW-DF2", "starting_structure": "a calculated one from the Materials Project"}, "values": {"bulk_modulus_in_GPa": 165, "shear_modulus_in_GPa": 95, "Young's_modulus_in_GPa": 240}, "notes_on_the_results": {"notes": ["Elastic constants in GPa (atoms relaxed under strains of about 1%): C₁₁ = 249, C₁₂ = 123, C₄₄ = 126.", "A polycrystal, by Hill's mean: bulk modulus 165 GPa, shear modulus 95.3 GPa, Young's modulus 240 GPa, Poisson's ratio 0.26."]}, "run_times": {"this_calculation": ["The learned potential PET-OMat, finite-difference Hessian to precondition DFT's relaxation, 2 runs (14 atoms): 8 s each on 4 vCPUs (Intel Xeon).", "VASP, rev-vdW-DF2 relaxation in a fixed cell for the elastic constants, 2 runs (14 atoms, 9×9×9 k-mesh, 3 steps): 14 to 15 min each on 16 vCPUs (AMD EPYC).", "Together these used 7.7 vCPU-hours."]}}